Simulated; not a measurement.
{"material": "amorphous B₂Ca₂O₅ on monolayer WSe₂", "family": "amorphous insulators on monolayer channels", "design": {"channel": "WSe2", "host": "B", "guest": "Ca", "share": 0.5, "nitrogen": 0}, "what": "one cell of amorphous B₂Ca₂O₅", "formula": "Ca28B28O70", "method": "Quenched from the melt with the learned potential PET-MAD, which also gave the vibrations, and relaxed with its cell in r²SCAN (our DFT code). The gap with vibrations is from one snapshot, so its difference from the gap at rest is noisy. A gap is at Γ. It passes over one filled level for every 20 anions, and up to as many empty ones that are spread over fewer than ten atoms. The optical permittivity is from r²SCAN in VASP.", "check_against_measurements": {"summary": "This method failed its check, against 20 barriers for holes by photoemission on MoS₂ and WS₂ of one or more layers. A change of insulator was 1.31 eV off (root mean square), where 0.5 was allowed and predicting no change gives 1.28. The values were 1.0 eV off, and the worst, one each of TiO₂ and ZnO, 2.5 eV. Three changes of channel on silica were 0.95 eV off, against 0.57. Six conduction edges by internal photoemission were from 0.4 eV too low to 1.4 eV too high. These figures are from before hydrogen was tethered to the anions in the melt. The channel's gap, which the barrier for electrons subtracts, is unchecked, as are the density, the permittivity and the bonds.", "properties": {}}, "caveats": ["By our own rule, a cell is partly crystallised if its cations' strongest Bragg peak is over half a perfect crystal's. Glassy ones have 0.15 to 0.4 of it, and some lie between.", "The hybrid's gaps of these glasses can miss those of real films by about 2 eV either way. Silica's is 9.9 eV against a measured 8.9 (Afanas'ev and Stesmans, 2000)."], "quench_ps": 14.7, "partly_crystallised": false, "density_g_cm3": 2.37, "optical_permittivity_zz": 2.473, "gap_ev": {"r2scan": 4.176, "hse06": 5.255, "dielectric_dependent_pbe0": 7.418, "dielectric_dependent_pbe0_with_vibrations": 7.194}, "cations": {"B": {"anions_around": 3.0, "median_bond_angstrom": 1.375}, "Ca": {"anions_around": 6.107, "median_bond_angstrom": 2.383}}, "largest_force_left_ev_angstrom": 0.022, "structure_from_learned_potential": {"lattice_angstrom": [[12.21, 0.0, 0.0], [0.0, 12.21, 0.0], [0.0, 0.0, 12.21]], "sites_fractional": [["B", 0.1833, 0.7623, 0.9715], ["Ca", 0.1034, 0.8376, 0.6842], ["Ca", 0.057, 0.4385, 0.9052], ["O", 0.809, 0.2849, 0.7895], ["O", 0.5511, 0.7959, 0.31], ["O", 0.9946, 0.2032, 0.3343], ["B", 0.1183, 0.938, 0.8795], ["O", 0.7805, 0.9946, 0.7872], ["O", 0.7359, 0.488, 0.9508], ["O", 0.6401, 0.8592, 0.5668], ["Ca", 0.6797, 0.9869, 0.0939], ["Ca", 0.5383, 0.4828, 0.0226], ["O", 0.5454, 0.3979, 0.3706], ["O", 0.6125, 0.4921, 0.199], ["B", 0.0556, 0.5605, 0.6975], ["Ca", 0.6843, 0.1468, 0.7434], ["B", 0.9712, 0.6314, 0.3097], ["O", 0.2843, 0.2147, 0.7634], ["Ca", 0.3053, 0.0907, 0.4129], ["O", 0.8767, 0.0957, 0.5201], ["Ca", 0.2395, 0.3459, 0.6179], ["Ca", 0.6031, 0.9593, 0.4058], ["O", 0.3837, 0.0526, 0.7195], ["B", 0.5259, 0.7122, 0.3776], ["O", 0.4655, 0.6387, 0.9425], ["O", 0.4331, 0.7198, 0.4484], ["O", 0.8717, 0.9244, 0.9474], ["O", 0.3594, 0.1537, 0.0004], ["Ca", 0.9246, 0.7489, 0.0973], ["O", 0.2534, 0.8363, 0.2406], ["O", 0.5401, 0.0183, 0.222], ["B", 0.9597, 0.9525, 0.0139], ["O", 0.9799, 0.5284, 0.7744], ["Ca", 0.5778, 0.7645, 0.8788], ["O", 0.5934, 0.2916, 0.6695], ["Ca", 0.2913, 0.2667, 0.1653], ["O", 0.9258, 0.8693, 0.763], ["O", 0.1488, 0.9995, 0.7965], ["O", 0.0432, 0.6655, 0.653], ["O", 0.3184, 0.5646, 0.4887], ["O", 0.1875, 0.2267, 0.3544], ["B", 0.2608, 0.8184, 0.3466], ["Ca", 0.4989, 0.527, 0.5269], ["O", 0.0586, 0.9852, 0.9665], ["Ca", 0.7029, 0.6565, 0.2518], ["Ca", 0.1283, 0.5797, 0.4899], ["B", 0.381, 0.6772, 0.0044], ["B", 0.3149, 0.8831, 0.5307], ["O", 0.4993, 0.1125, 0.388], ["B", 0.8354, 0.5293, 0.9849], ["B", 0.2861, 0.0844, 0.0475], ["Ca", 0.9297, 0.0267, 0.358], ["O", 0.1166, 0.0495, 0.3219], ["O", 0.7636, 0.9708, 0.2903], ["Ca", 0.9531, 0.2745, 0.5112], ["Ca", 0.5773, 0.2492, 0.4879], ["O", 0.2845, 0.8999, 0.4202], ["O", 0.7139, 0.6863, 0.7682], ["B", 0.2517, 0.4275, 0.0156], ["O", 0.3584, 0.4185, 0.0526], ["O", 0.2823, 0.7119, 0.9509], ["B", 0.3357, 0.6619, 0.4451], ["B", 0.8606, 0.9328, 0.829], ["O", 0.5913, 0.3137, 0.9728], ["O", 0.6446, 0.5523, 0.6416], ["O", 0.9763, 0.2676, 0.8877], ["B", 0.8976, 0.7831, 0.4194], ["B", 0.4756, 0.0913, 0.2773], ["O", 0.0742, 0.595, 0.2929], ["B", 0.6429, 0.6497, 0.691], ["B", 0.7755, 0.1477, 0.5151], ["O", 0.1374, 0.494, 0.6616], ["O", 0.8922, 0.6149, 0.2333], ["O", 0.1794, 0.3932, 0.2641], ["Ca", 0.6788, 0.426, 0.775], ["Ca", 0.2249, 0.6449, 0.1825], ["O", 0.9303, 0.867, 0.48], ["Ca", 0.8055, 0.3042, 0.9791], ["O", 0.2616, 0.8242, 0.6012], ["B", 0.5776, 0.4525, 0.2892], ["B", 0.0956, 0.1587, 0.3324], ["O", 0.2768, 0.1518, 0.581], ["Ca", 0.8087, 0.9399, 0.6081], ["Ca", 0.8923, 0.6843, 0.7921], ["O", 0.121, 0.3819, 0.4561], ["O", 0.2494, 0.7103, 0.3856], ["B", 0.6118, 0.2033, 0.9589], ["O", 0.7672, 0.2526, 0.4794], ["B", 0.5696, 0.8286, 0.6426], ["B", 0.4309, 0.9714, 0.6601], ["O", 0.9111, 0.4548, 0.0312], ["B", 0.4974, 0.3522, 0.6791], ["O", 0.698, 0.1546, 0.0129], ["B", 0.9247, 0.2729, 0.7836], ["O", 0.4054, 0.952, 0.5517], ["O", 0.2171, 0.3508, 0.9393], ["O", 0.6854, 0.0884, 0.5526], ["O", 0.509, 0.9069, 0.71], ["B", 0.1603, 0.3424, 0.3599], ["O", 0.585, 0.6186, 0.3857], ["O", 0.5505, 0.7222, 0.6766], ["Ca", 0.0304, 0.4585, 0.1766], ["O", 0.3038, 0.9726, 0.0462], ["O", 0.7571, 0.817, 0.1672], ["O", 0.5479, 0.8942, 0.9995], ["O", 0.8046, 0.7886, 0.3515], ["Ca", 0.1453, 0.9606, 0.1528], ["O", 0.1889, 0.1298, 0.0847], ["O", 0.8646, 0.637, 0.972], ["O", 0.3896, 0.6878, 0.1147], ["B", 0.3094, 0.1404, 0.6845], ["O", 0.4306, 0.3576, 0.5877], ["O", 0.9834, 0.2691, 0.6911], ["B", 0.7752, 0.8641, 0.2662], ["O", 0.3776, 0.1296, 0.2414], ["Ca", 0.4392, 0.0107, 0.909], ["O", 0.9562, 0.9393, 0.1228], ["O", 0.5549, 0.149, 0.8773], ["Ca", 0.4362, 0.8701, 0.1531], ["O", 0.4822, 0.4123, 0.7718], ["Ca", 0.4048, 0.2929, 0.8925], ["Ca", 0.1427, 0.176, 0.8891], ["O", 0.1213, 0.7544, 0.0629], ["O", 0.143, 0.8254, 0.8815], ["O", 0.9557, 0.6849, 0.4114], ["O", 0.1733, 0.4994, 0.0568]]}, "structure_after_r2scan": {"lattice_angstrom": [[11.884, 0.399, -0.037], [0.399, 12.456, -0.378], [-0.037, -0.378, 12.07]], "sites_fractional": [["B", 0.1907, 0.7632, 0.9559], ["Ca", 0.103, 0.844, 0.663], ["Ca", 0.0575, 0.4175, 0.8515], ["O", 0.7777, 0.2964, 0.8018], ["O", 0.5598, 0.7754, 0.3197], ["O", 0.9911, 0.1847, 0.3528], ["B", 0.1127, 0.9341, 0.8711], ["O", 0.7788, 0.0112, 0.7916], ["O", 0.7045, 0.5124, 0.9612], ["O", 0.6434, 0.8594, 0.5816], ["Ca", 0.6929, 0.9878, 0.0917], ["Ca", 0.5226, 0.4839, 0.055], ["O", 0.5668, 0.4145, 0.3718], ["O", 0.6328, 0.501, 0.2097], ["B", 0.0889, 0.5845, 0.7203], ["Ca", 0.6725, 0.1556, 0.7409], ["B", 0.9939, 0.6326, 0.2986], ["O", 0.237, 0.2209, 0.7698], ["Ca", 0.3148, 0.0994, 0.4109], ["O", 0.8903, 0.0903, 0.5445], ["Ca", 0.2423, 0.344, 0.619], ["Ca", 0.5999, 0.9554, 0.4198], ["O", 0.3652, 0.0687, 0.7278], ["B", 0.5381, 0.6963, 0.3836], ["O", 0.4751, 0.6066, 0.9163], ["O", 0.4494, 0.6966, 0.4595], ["O", 0.8619, 0.9303, 0.952], ["O", 0.34, 0.137, 0.9805], ["Ca", 0.9298, 0.7544, 0.086], ["O", 0.2774, 0.8378, 0.2239], ["O", 0.546, 0.0008, 0.2172], ["B", 0.9553, 0.9541, 0.0175], ["O", 0.0504, 0.5912, 0.8273], ["Ca", 0.6296, 0.7117, 0.9182], ["O", 0.578, 0.2932, 0.6575], ["Ca", 0.2732, 0.2562, 0.1572], ["O", 0.9192, 0.8692, 0.7651], ["O", 0.1293, 0.9967, 0.7895], ["O", 0.0582, 0.6686, 0.6528], ["O", 0.3019, 0.5847, 0.4919], ["O", 0.1838, 0.2215, 0.348], ["B", 0.2924, 0.8238, 0.3305], ["Ca", 0.4808, 0.5126, 0.5214], ["O", 0.0534, 0.9787, 0.9661], ["Ca", 0.7213, 0.6593, 0.2417], ["Ca", 0.1163, 0.5638, 0.4922], ["B", 0.395, 0.6598, 0.982], ["B", 0.3319, 0.9006, 0.5175], ["O", 0.5071, 0.1107, 0.3817], ["B", 0.8116, 0.5486, 0.9765], ["B", 0.2842, 0.0683, 0.0399], ["Ca", 0.9447, 0.0159, 0.3757], ["O", 0.1327, 0.04, 0.3268], ["O", 0.7714, 0.9687, 0.3177], ["Ca", 0.9549, 0.2699, 0.5272], ["Ca", 0.5872, 0.2558, 0.4617], ["O", 0.3304, 0.904, 0.4013], ["O", 0.7275, 0.6589, 0.7528], ["B", 0.2427, 0.4244, 0.0278], ["O", 0.3544, 0.3953, 0.0505], ["O", 0.2947, 0.7094, 0.9402], ["B", 0.3371, 0.6697, 0.4455], ["B", 0.854, 0.9405, 0.8324], ["O", 0.5844, 0.3214, 0.9587], ["O", 0.5936, 0.5526, 0.6593], ["O", 0.9532, 0.2604, 0.8919], ["B", 0.9099, 0.775, 0.4262], ["B", 0.4825, 0.0847, 0.2693], ["O", 0.1007, 0.5967, 0.2818], ["B", 0.6296, 0.6479, 0.697], ["B", 0.784, 0.1399, 0.5258], ["O", 0.14, 0.4904, 0.6753], ["O", 0.9148, 0.6261, 0.2164], ["O", 0.1341, 0.3728, 0.2534], ["Ca", 0.6216, 0.4293, 0.7923], ["Ca", 0.2383, 0.6595, 0.1677], ["O", 0.9485, 0.8547, 0.4918], ["Ca", 0.7865, 0.3238, 0.9925], ["O", 0.2664, 0.85, 0.5785], ["B", 0.6011, 0.4946, 0.316], ["B", 0.0985, 0.147, 0.3381], ["O", 0.2527, 0.1536, 0.5829], ["Ca", 0.8109, 0.9396, 0.6126], ["Ca", 0.9009, 0.693, 0.789], ["O", 0.1071, 0.3771, 0.4557], ["O", 0.273, 0.7237, 0.3676], ["B", 0.6078, 0.2092, 0.9649], ["O", 0.7745, 0.2403, 0.4885], ["B", 0.5734, 0.8403, 0.6621], ["B", 0.426, 0.9908, 0.6665], ["O", 0.9007, 0.4764, 0.999], ["B", 0.4682, 0.3333, 0.6505], ["O", 0.6897, 0.1709, 0.0341], ["B", 0.8949, 0.2885, 0.796], ["O", 0.4139, 0.9722, 0.5535], ["O", 0.1754, 0.3427, 0.9866], ["O", 0.6907, 0.0844, 0.5521], ["O", 0.5058, 0.9284, 0.7194], ["B", 0.1362, 0.332, 0.3533], ["O", 0.607, 0.5994, 0.383], ["O", 0.5554, 0.7432, 0.7031], ["Ca", 0.0381, 0.4737, 0.1371], ["O", 0.317, 0.9606, 0.0392], ["O", 0.7637, 0.8228, 0.1773], ["O", 0.574, 0.8746, 0.9961], ["O", 0.8122, 0.7861, 0.3613], ["Ca", 0.1514, 0.9521, 0.1476], ["O", 0.184, 0.1118, 0.0878], ["O", 0.8244, 0.6587, 0.9698], ["O", 0.4161, 0.6677, 0.0954], ["B", 0.2774, 0.146, 0.6907], ["O", 0.42, 0.3409, 0.5455], ["O", 0.9547, 0.3227, 0.7103], ["B", 0.7822, 0.8653, 0.2812], ["O", 0.3861, 0.1324, 0.2306], ["Ca", 0.4582, 0.993, 0.9069], ["O", 0.9534, 0.9434, 0.127], ["O", 0.5529, 0.1451, 0.8869], ["Ca", 0.454, 0.8578, 0.1395], ["O", 0.4111, 0.3747, 0.7419], ["Ca", 0.3905, 0.2752, 0.8906], ["Ca", 0.124, 0.1644, 0.9077], ["O", 0.1252, 0.7644, 0.048], ["O", 0.1544, 0.8266, 0.8666], ["O", 0.9677, 0.6741, 0.4094], ["O", 0.1914, 0.5228, 0.0539]]}, "run_times": ["r²SCAN and HSE06 on the channel in our DFT code, 2 runs (3 to 12 atoms): 24 to 45 s each on 16 vCPUs (AMD EPYC, Intel Xeon).", "melt, quench and vibrations of the glass with PET-MAD, 6 runs (126 atoms): 2,785 to 2,914 s each on 4 vCPUs (AMD EPYC).", "r²SCAN relaxation of the glass in our DFT code, 6 runs (126 atoms): 351 to 1,269 s each on 16 vCPUs (AMD EPYC).", "levels of the glass in our DFT code, once with HSE06 and twice with dielectric-dependent PBE0, 6 runs (126 atoms): 346 to 601 s each on 16 vCPUs (AMD EPYC, Intel Xeon).", "melt and quench of the film with PET-MAD, 16 runs (156 atoms): 1,121 to 3,226 s each on 4 vCPUs (AMD EPYC, Intel Xeon).", "relaxation of the sheet on the film with PET-MAD and D3, 16 runs (192 atoms): 488 to 885 s each on 4 vCPUs (AMD EPYC).", "r²SCAN+rVV10 relaxation of the stack in our DFT code, 16 runs (192 atoms): 88 to 141 s each on 16 vCPUs (AMD EPYC)."]}